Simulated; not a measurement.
{"material": "ZrBi on AlN(0001)", "family": "contacts to nitride semiconductors", "design": {"semiconductor": "AlN", "face": "(0001)", "contact": "ZrBi"}, "name": "ZrBi on AlN(0001)", "semiconductor": "AlN", "semiconductor_face": "(0001)", "contact": "ZrBi", "contact_structure": "relaxed from COD 8100032", "contact_space_group": "Cmcm", "spin": "none, so any magnetic order is left out", "terminating_element": null, "segregated_element": null, "method": "Periodic cells of alternating semiconductor and contact, each with two interfaces and its own orientation of the contact, which takes the strain. The learned potential PET-MAD chose each cell's endings and arrangement. Our DFT code then relaxed all but the semiconductor's middle in r²SCAN (PAW, 480 eV). A barrier joins r²SCAN's Fermi level to the bulk's HSE06 band edges through the electrostatic potential in that middle, with spin–orbit coupling in the valence edge. It is the named face's, and the interface energy is the mean of that face's and the opposite one's. The interface energy is against the bulk semiconductor and the strained contact, whose strain energy is the learned potential's, at the chemical potentials given, which are in the middle of any range that is left free, and against the pure element for any added atoms. That with no reservoir has each cell at the potentials that favour it least, of those that the two crystals allow. A relaxation has settled once its forces are under 0.12 eV/Å and the next step promises under 0.03 eV, or once they are under 0.35 eV/Å and two steps have gained under 0.03 eV.", "check_against_measurements": {"summary": "This method failed its comparison with measurements on such contacts. Against published electron barriers of 13 contacts on GaN and AlN, it was 1.16 eV off (root mean square), though studies of n-type and p-type layers differ by more than that among themselves. Within one study, the difference between two contacts was 1.00 eV off, which is worse than the 0.42 eV of predicting none. AlGaN₂, BN, most compounds and interface energies are unchecked. That comparison came before the search was made to favour stoichiometric faces, and a rerun of most of its cases was still worse than predicting none. The calculated gaps of GaN and AlN are 3.15 and 5.61 eV, against a measured 3.43 (Liu et al., MRS Proceedings) and 6.02 (Physical Review B 82, 075208, 2010). So these values are this method's, and aren't known to be a real contact's.", "properties": {}}, "notes": ["on this polar face the barrier is rough, as the potential's slope in the semiconductor's middle is followed in a straight line to the face", "every interface is clean and at 0 K; the search lets the outer 3 to 4 Å of each crystal mix, which for a reactive metal can take up most or all of the contact, as that may be only 11 Å thick", "the search is short and can miss the lowest arrangement, and the barriers have no image lowering or band bending", "the k-mesh is shifted to leave out the zone's centre, so states at a band's very edge aren't sampled; a negative barrier means that the Fermi level lies in the band, and its size is rough", "VASP supplied the band edges' small steps from the k-mesh to the true extrema, and the spin–orbit shift", "in choosing the cells, any more or less N than a stoichiometric face has was priced at whichever end of the semiconductor's range of chemical potentials favours it least", "the search could add or remove outer atoms, so the element that meets the contact needn't be the one that usually ends this face"], "electron_barrier_eV": 2.15, "hole_barrier_eV": 3.46, "hse06_band_gap_eV": 5.61, "interface_energy_J_per_m2": 1.78, "interface_energy_with_no_reservoir_J_per_m2": 1.95, "values_are": "means over the cells", "cells_without_a_result": 0, "barrier_standard_error_eV": 0.19, "barrier_standard_error_is": "from the 0.27 eV by which such a contact's cells usually scatter", "chemical_potentials_against_the_elements_eV": {"Al": -1.63, "N": -1.63, "Zr": -0.48, "Bi": -0.48}, "cells": [{"contact_face": "(001)", "contact_strains_percent": [6.5, -0.7], "area_angstrom2": 66.8, "formula": "Al72Bi18N73Zr19", "electron_barrier_eV": 1.98, "hole_barrier_eV": 3.63, "interface_energy_J_per_m2": 1.73, "rough_electron_barrier_at_the_opposite_face_eV": 1.94, "k_mesh": [4, 4, 1], "largest_force_eV_per_angstrom": 0.105, "relaxation_settled": true, "thickest_mixed_layer_angstrom": 0.0, "contact_atoms": 37, "contact_atoms_over_3.6_angstrom_from_the_semiconductors": 23, "structure_from_the_learned_potential": {"lattice_angstrom": [[-1.553, 8.069, 0.0], [-7.765, -2.69, 0.0], [1.329, -2.58, 37.379]], "species": ["Zr", "Zr", "Zr", "Bi", "Bi", "Bi", "Bi", "Bi", "Bi", "Zr", "Zr", "Zr", "Zr", "N", "N", "N", "N", "N", "N", "N", "N", "Al", "Al", "Al", "Al", "Al", "Al", "Al", "Al", "N", "N", "N", "N", "N", "N", "N", "N", "Al", "Al", "Al", "Al", "Al", "Al", "Al", "Al", "N", "N", "N", "N", "N", "N", "N", "N", "Al", "Al", "Al", "Al", "Al", "Al", "Al", "Al", "N", "N", "N", "N", "N", "N", "N", "N", "Al", "Al", "Al", "Al", "Al", "Al", "Al", "Al", "N", "N", "N", "N", "N", "N", "N", "N", "Al", "Al", "Al", "Al", "Al", "Al", "Al", "Al", "N", "N", "N", "N", "N", "N", "N", "N", "Al", "Al", "Al", "Al", "Al", "Al", "Al", "Al", "N", "N", "N", "N", "N", "N", "N", "N", "Al", "Al", "Al", "Al", "Al", "Al", "Al", "Al", "N", "N", "N", "N", "N", "N", "N", "N", "Al", "Al", "Al", "Al", "Al", "Al", "Al", "Al", "N", "N", "N", "N", "N", "N", "N", "N", "Al", "Al", "Al", "Al", "Al", "Al", "Al", "Al", "N", "Zr", "Zr", "Bi", "Bi", "Zr", "Bi", "Zr", "Zr", "Zr", "Bi", "Bi", "Bi", "Bi", "Bi", "Bi", "Zr", "Zr", "Zr", "Bi", "Bi", "Bi", "Zr", "Zr", "Zr"], "cartesian_positions_angstrom": [[-2.745, 6.15, -15.651], [-6.714, -0.718, -15.64], [-4.619, 2.656, -15.578], [-1.861, 1.051, -14.933], [-7.658, 2.286, -14.62], [-5.812, 5.478, -14.63], [-5.09, 0.475, -13.358], [-2.964, 4.157, -13.358], [-0.036, 0.005, -12.487], [-5.92, 3.412, -12.145], [-2.621, 1.51, -12.184], [-4.475, 6.309, -11.966], [-7.706, 0.716, -11.963], [-7.687, 2.607, -10.479], [-6.104, 5.348, -10.479], [-4.676, 2.696, -10.347], [-3.096, 0.025, -10.337], [-1.573, 2.664, -10.338], [-3.18, 5.492, -10.277], [-6.348, 0.003, -10.277], [-9.271, 5.35, -10.104], [-4.745, -0.881, -9.773], [-1.614, 4.545, -9.773], [-7.707, 4.446, -9.76], [-6.187, 1.751, -9.626], [-4.613, 4.478, -9.626], [-3.078, 7.219, -9.576], [-7.794, -0.949, -9.576], [-3.154, 1.817, -9.573], [-1.553, 4.495, -7.86], [-4.671, -0.905, -7.86], [-7.726, 4.459, -7.843], [-4.651, 4.474, -7.768], [-6.202, 1.789, -7.768], [-3.122, 1.801, -7.745], [-3.116, 7.184, -7.722], [-7.781, -0.896, -7.722], [-6.211, 5.38, -7.187], [-7.766, 2.687, -7.187], [-6.21, -0.011, -7.167], [-3.097, 5.381, -7.167], [-9.294, 5.364, -7.17], [-3.128, -0.012, -7.156], [-1.555, 2.712, -7.156], [-4.675, 2.697, -7.126], [-6.206, -0.003, -5.284], [-7.769, 2.686, -5.298], [-3.116, -0.002, -5.278], [-4.664, 2.691, -5.262], [-6.212, 5.383, -5.298], [0.012, -0.008, -5.283], [-1.558, 2.698, -5.278], [-3.102, 5.374, -5.284], [-7.764, -0.9, -4.678], [-1.553, 4.485, -4.664], [-4.662, -0.899, -4.664], [-6.218, 1.79, -4.67], [-7.76, 4.479, -4.672], [-3.104, 7.172, -4.678], [-3.108, 1.793, -4.666], [-4.66, 4.488, -4.67], [-7.765, -0.897, -2.781], [-1.553, 4.483, -2.781], [-4.659, -0.897, -2.781], [-6.212, 1.793, -2.781], [-7.765, 4.483, -2.781], [-3.106, 7.173, -2.781], [-3.106, 1.793, -2.781], [-4.659, 4.483, -2.781], [-6.212, 0.0, -2.193], [-7.765, 2.69, -2.193], [-3.106, 0.0, -2.193], [-4.659, 2.69, -2.193], [-6.212, 5.38, -2.193], [0.0, 0.0, -2.193], [-1.553, 2.69, -2.193], [-3.106, 5.38, -2.193], [-6.212, 0.0, -0.294], [-7.765, 2.69, -0.294], [-3.106, 0.0, -0.294], [-4.659, 2.69, -0.294], [-6.212, 5.38, -0.294], [0.0, 0.0, -0.294], [-1.553, 2.69, -0.294], [-3.106, 5.38, -0.294], [-7.765, -0.897, 0.294], [-1.553, 4.483, 0.294], [-4.659, -0.897, 0.294], [-6.212, 1.793, 0.294], [-7.765, 4.483, 0.294], [-3.106, 7.173, 0.294], [-3.106, 1.793, 0.294], [-4.659, 4.483, 0.294], [-7.765, -0.897, 2.193], [-1.553, 4.483, 2.193], [-4.659, -0.897, 2.193], [-6.212, 1.793, 2.193], [-7.765, 4.483, 2.193], [-3.106, 7.173, 2.193], [-3.106, 1.793, 2.193], [-4.659, 4.483, 2.193], [-6.212, 0.0, 2.781], [-7.765, 2.69, 2.781], [-3.106, 0.0, 2.781], [-4.659, 2.69, 2.781], [-6.212, 5.38, 2.781], [0.0, 0.0, 2.781], [-1.553, 2.69, 2.781], [-3.106, 5.38, 2.781], [-6.216, -0.001, 4.703], [-7.774, 2.694, 4.689], [-3.101, -0.002, 4.694], [-4.66, 2.693, 4.704], [-6.214, 5.376, 4.691], [0.003, -0.002, 4.699], [-1.55, 2.694, 4.693], [-3.101, 5.379, 4.698], [-7.774, -0.903, 5.26], [-1.55, 4.483, 5.268], [-4.656, -0.902, 5.243], [-6.227, 1.801, 5.243], [-7.764, 4.48, 5.266], [-3.099, 7.17, 5.262], [-3.097, 1.794, 5.245], [-4.658, 4.495, 5.256], [-6.238, 1.808, 7.159], [-4.655, -0.904, 7.159], [-3.093, 1.798, 7.164], [-4.656, 4.506, 7.184], [-3.096, 7.17, 7.189], [-7.782, -0.907, 7.194], [-7.755, 4.476, 7.201], [-1.545, 4.48, 7.206], [-4.664, 2.692, 7.646], [-6.213, 0.006, 7.652], [-3.105, 0.001, 7.7], [-6.215, 5.385, 7.741], [-3.092, 5.383, 7.749], [-9.306, 5.364, 7.752], [-1.558, 2.694, 7.752], [-7.776, 2.695, 7.781], [-4.672, 2.685, 9.532], [-6.208, 0.013, 9.544], [-3.128, 0.013, 9.619], [-3.088, 5.381, 9.685], [-9.294, 5.358, 9.685], [-6.198, 5.394, 9.716], [-1.558, 2.69, 9.756], [-7.782, 2.679, 9.778], [-7.723, -0.911, 10.13], [-4.636, 4.453, 10.135], [-6.181, 1.777, 10.13], [-4.685, -0.856, 10.167], [-3.166, 1.791, 10.167], [-3.133, 7.197, 10.231], [-1.595, 4.492, 10.392], [-7.746, 4.5, 10.409], [-1.532, 4.357, 12.31], [-5.93, 5.555, 12.647], [-1.614, 2.282, 12.693], [-6.42, -0.397, 12.709], [-4.513, 2.963, 12.706], [-7.542, 2.649, 12.746], [-3.365, 7.288, 12.989], [-2.554, 4.653, 14.443], [-8.381, 5.293, 14.669], [-4.515, 0.76, 14.805], [-5.375, 5.857, 15.589], [-1.6, 1.723, 15.594], [-7.328, 2.397, 15.641], [-6.318, -0.59, 16.961], [-4.246, 3.023, 16.935], [-2.244, 6.611, 16.831], [-1.277, 3.746, 17.885], [-7.012, 4.564, 17.883], [-3.311, 0.076, 17.786], [-4.911, 5.798, 19.793], [-1.292, 1.3, 19.782], [-7.03, 2.235, 19.9], [-6.045, -0.688, 19.867], [-4.005, 2.85, 19.849], [-1.941, 6.456, 19.67]]}, "structure_relaxed_in_r2scan": {"lattice_angstrom": [[-1.553, 8.069, 0.0], [-7.765, -2.69, 0.0], [1.309, -2.616, 37.382]], "species": ["Zr", "Zr", "Zr", "Bi", "Bi", "Bi", "Bi", "Bi", "Bi", "Zr", "Zr", "Zr", "Zr", "N", "N", "N", "N", "N", "N", "N", "N", "Al", "Al", "Al", "Al", "Al", "Al", "Al", "Al", "N", "N", "N", "N", "N", "N", "N", "N", "Al", "Al", "Al", "Al", "Al", "Al", "Al", "Al", "N", "N", "N", "N", "N", "N", "N", "N", "Al", "Al", "Al", "Al", "Al", "Al", "Al", "Al", "N", "N", "N", "N", "N", "N", "N", "N", "Al", "Al", "Al", "Al", "Al", "Al", "Al", "Al", "N", "N", "N", "N", "N", "N", "N", "N", "Al", "Al", "Al", "Al", "Al", "Al", "Al", "Al", "N", "N", "N", "N", "N", "N", "N", "N", "Al", "Al", "Al", "Al", "Al", "Al", "Al", "Al", "N", "N", "N", "N", "N", "N", "N", "N", "Al", "Al", "Al", "Al", "Al", "Al", "Al", "Al", "N", "N", "N", "N", "N", "N", "N", "N", "Al", "Al", "Al", "Al", "Al", "Al", "Al", "Al", "N", "N", "N", "N", "N", "N", "N", "N", "Al", "Al", "Al", "Al", "Al", "Al", "Al", "Al", "N", "Zr", "Zr", "Bi", "Bi", "Zr", "Bi", "Zr", "Zr", "Zr", "Bi", "Bi", "Bi", "Bi", "Bi", "Bi", "Zr", "Zr", "Zr", "Bi", "Bi", "Bi", "Zr", "Zr", "Zr"], "cartesian_positions_angstrom": [[-2.746, 6.172, -15.563], [-6.728, -0.714, -15.545], [-4.566, 2.634, -15.449], [-1.846, 1.061, -14.877], [-7.628, 2.231, -14.596], [-5.746, 5.492, -14.606], [-5.07, 0.412, -13.33], [-2.892, 4.184, -13.332], [-0.1, 0.058, -12.466], [-5.867, 3.388, -12.125], [-2.677, 1.543, -12.132], [-4.464, 6.332, -11.993], [-7.715, 0.698, -11.99], [-7.688, 2.617, -10.443], [-6.11, 5.35, -10.444], [-4.662, 2.692, -10.301], [-3.1, 0.043, -10.268], [-1.587, 2.664, -10.268], [-3.166, 5.494, -10.228], [-6.341, -0.004, -10.228], [-9.271, 5.353, -10.042], [-4.736, -0.881, -9.77], [-1.605, 4.542, -9.77], [-7.705, 4.449, -9.76], [-6.191, 1.747, -9.636], [-4.608, 4.489, -9.636], [-3.084, 7.224, -9.572], [-7.798, -0.941, -9.571], [-3.147, 1.818, -9.532], [-1.547, 4.497, -7.824], [-4.668, -0.909, -7.825], [-7.721, 4.458, -7.811], [-4.652, 4.477, -7.751], [-6.203, 1.791, -7.751], [-3.123, 1.804, -7.693], [-3.119, 7.186, -7.693], [-7.783, -0.892, -7.693], [-6.209, 5.379, -7.188], [-7.762, 2.688, -7.188], [-6.209, -0.01, -7.178], [-3.096, 5.383, -7.178], [-9.292, 5.365, -7.188], [-3.128, -0.013, -7.154], [-1.553, 2.716, -7.154], [-4.68, 2.702, -7.13], [-6.205, -0.0, -5.274], [-7.767, 2.686, -5.282], [-3.116, -0.001, -5.26], [-4.667, 2.695, -5.25], [-6.21, 5.384, -5.282], [0.014, -0.008, -5.276], [-1.557, 2.699, -5.26], [-3.102, 5.373, -5.274], [-7.762, -0.9, -4.691], [-1.553, 4.487, -4.673], [-4.662, -0.898, -4.673], [-6.217, 1.79, -4.678], [-7.76, 4.48, -4.682], [-3.101, 7.172, -4.691], [-3.109, 1.795, -4.677], [-4.659, 4.49, -4.678], [-7.765, -0.897, -2.781], [-1.553, 4.483, -2.781], [-4.659, -0.897, -2.781], [-6.212, 1.793, -2.781], [-7.765, 4.483, -2.781], [-3.106, 7.173, -2.781], [-3.106, 1.793, -2.781], [-4.659, 4.483, -2.781], [-6.212, 0.0, -2.193], [-7.765, 2.69, -2.193], [-3.106, 0.0, -2.193], [-4.659, 2.69, -2.193], [-6.212, 5.38, -2.193], [0.0, 0.0, -2.193], [-1.553, 2.69, -2.193], [-3.106, 5.38, -2.193], [-6.212, 0.0, -0.294], [-7.765, 2.69, -0.294], [-3.106, 0.0, -0.294], [-4.659, 2.69, -0.294], [-6.212, 5.38, -0.294], [0.0, 0.0, -0.294], [-1.553, 2.69, -0.294], [-3.106, 5.38, -0.294], [-7.765, -0.897, 0.294], [-1.553, 4.483, 0.294], [-4.659, -0.897, 0.294], [-6.212, 1.793, 0.294], [-7.765, 4.483, 0.294], [-3.106, 7.173, 0.294], [-3.106, 1.793, 0.294], [-4.659, 4.483, 0.294], [-7.765, -0.897, 2.193], [-1.553, 4.483, 2.193], [-4.659, -0.897, 2.193], [-6.212, 1.793, 2.193], [-7.765, 4.483, 2.193], [-3.106, 7.173, 2.193], [-3.106, 1.793, 2.193], [-4.659, 4.483, 2.193], [-6.212, 0.0, 2.781], [-7.765, 2.69, 2.781], [-3.106, 0.0, 2.781], [-4.659, 2.69, 2.781], [-6.212, 5.38, 2.781], [0.0, 0.0, 2.781], [-1.553, 2.69, 2.781], [-3.106, 5.38, 2.781], [-6.216, 0.001, 4.683], [-7.771, 2.692, 4.675], [-3.102, -0.001, 4.679], [-4.66, 2.692, 4.681], [-6.215, 5.376, 4.678], [0.0, -0.003, 4.683], [-1.551, 2.694, 4.679], [-3.103, 5.38, 4.682], [-7.771, -0.902, 5.274], [-1.551, 4.485, 5.281], [-4.658, -0.899, 5.256], [-6.222, 1.802, 5.264], [-7.767, 4.478, 5.279], [-3.103, 7.17, 5.28], [-3.101, 1.795, 5.263], [-4.657, 4.489, 5.27], [-6.229, 1.809, 7.16], [-4.659, -0.899, 7.148], [-3.097, 1.798, 7.158], [-4.655, 4.496, 7.168], [-3.103, 7.168, 7.187], [-7.775, -0.909, 7.178], [-7.765, 4.472, 7.184], [-1.551, 4.485, 7.186], [-4.658, 2.693, 7.72], [-6.213, 0.008, 7.705], [-3.112, 0.004, 7.741], [-6.217, 5.38, 7.752], [-3.101, 5.376, 7.792], [-9.311, 5.364, 7.788], [-1.553, 2.697, 7.775], [-7.776, 2.69, 7.814], [-4.654, 2.693, 9.593], [-6.209, 0.015, 9.578], [-3.138, 0.015, 9.636], [-3.105, 5.377, 9.701], [-9.308, 5.357, 9.698], [-6.221, 5.39, 9.66], [-1.54, 2.707, 9.7], [-7.793, 2.681, 9.755], [-7.736, -0.909, 10.19], [-4.668, 4.475, 10.252], [-6.185, 1.792, 10.22], [-4.682, -0.881, 10.209], [-3.12, 1.798, 10.256], [-3.148, 7.192, 10.286], [-1.6, 4.486, 10.404], [-7.741, 4.496, 10.413], [-1.541, 4.367, 12.334], [-5.955, 5.483, 12.8], [-1.665, 2.29, 12.74], [-6.425, -0.464, 12.766], [-4.533, 2.975, 12.876], [-7.518, 2.583, 12.749], [-3.471, 7.299, 13.017], [-2.527, 4.636, 14.52], [-8.354, 5.28, 14.778], [-4.549, 0.723, 14.89], [-5.379, 5.856, 15.7], [-1.632, 1.709, 15.659], [-7.367, 2.384, 15.685], [-6.368, -0.569, 17.004], [-4.321, 2.983, 16.976], [-2.284, 6.607, 16.883], [-1.347, 3.778, 17.893], [-7.099, 4.544, 17.902], [-3.392, 0.093, 17.809], [-5.035, 5.832, 19.835], [-1.41, 1.33, 19.822], [-7.13, 2.255, 19.973], [-6.172, -0.706, 19.88], [-4.072, 2.92, 19.858], [-2.06, 6.484, 19.716]]}}, {"contact_face": "(001)", "contact_strains_percent": [6.3, -6.8], "area_angstrom2": 41.8, "formula": "Al45Bi20N45Zr21", "electron_barrier_eV": 2.31, "hole_barrier_eV": 3.29, "interface_energy_J_per_m2": 1.82, "rough_electron_barrier_at_the_opposite_face_eV": 1.85, "k_mesh": [6, 4, 1], "largest_force_eV_per_angstrom": 0.068, "relaxation_settled": true, "thickest_mixed_layer_angstrom": 0.0, "contact_atoms": 41, "contact_atoms_over_3.6_angstrom_from_the_semiconductors": 32, "structure_from_the_learned_potential": {"lattice_angstrom": [[0.0, 5.38, 0.0], [-7.765, -2.69, 0.0], [-0.963, 2.195, 47.521]], "species": ["Zr", "Zr", "Bi", "Bi", "Bi", "Bi", "Zr", "Zr", "Zr", "N", "N", "N", "N", "N", "Al", "Al", "Al", "Al", "Al", "N", "N", "N", "N", "N", "Al", "Al", "Al", "Al", "Al", "N", "N", "N", "N", "N", "Al", "Al", "Al", "Al", "Al", "N", "N", "N", "N", "N", "Al", "Al", "Al", "Al", "Al", "N", "N", "N", "N", "N", "Al", "Al", "Al", "Al", "Al", "N", "N", "N", "N", "N", "Al", "Al", "Al", "Al", "Al", "N", "N", "N", "N", "N", "Al", "Al", "Al", "Al", "Al", "N", "N", "N", "N", "N", "Al", "Al", "Al", "Al", "Al", "N", "N", "N", "N", "N", "Al", "Al", "Al", "Al", "Al", "Bi", "Bi", "Zr", "Zr", "Bi", "Zr", "Bi", "Zr", "Zr", "Zr", "Bi", "Bi", "Bi", "Bi", "Zr", "Zr", "Bi", "Bi", "Zr", "Zr", "Zr", "Zr", "Bi", "Bi", "Bi", "Bi", "Zr", "Zr", "Bi", "Bi", "Zr", "Zr"], "cartesian_positions_angstrom": [[-1.482, 3.175, -15.649], [-5.353, 1.758, -15.551], [-6.499, -0.986, -14.802], [-2.628, 0.52, -14.756], [-3.573, 3.281, -13.256], [-7.721, 1.336, -13.159], [-4.626, 0.746, -12.145], [-1.522, 1.28, -12.038], [-6.266, -1.819, -11.951], [-3.094, 0.086, -10.422], [-6.117, -0.075, -10.314], [-4.76, 2.62, -10.313], [-7.76, -2.591, -10.281], [-1.552, 2.644, -10.268], [-1.555, 4.48, -9.775], [-4.574, -0.943, -9.66], [-6.269, 1.729, -9.641], [-3.149, 1.831, -9.635], [-7.739, -0.843, -9.576], [-1.561, 4.491, -7.854], [-4.632, -0.912, -7.793], [-6.231, 1.772, -7.776], [-3.122, 1.797, -7.775], [-7.75, -0.879, -7.734], [-0.017, -0.004, -7.174], [-1.56, 2.708, -7.175], [-3.091, -0.001, -7.171], [-4.673, 2.68, -7.156], [-6.19, -0.008, -7.141], [-6.201, -0.003, -5.27], [-3.101, -0.002, -5.289], [-4.665, 2.688, -5.28], [-0.007, -0.004, -5.289], [-1.558, 2.696, -5.29], [-0.003, 1.793, -4.677], [-4.652, -0.899, -4.665], [-6.217, 1.793, -4.668], [-1.554, 4.483, -4.666], [-3.106, 1.794, -4.673], [0.0, 1.793, -2.781], [-4.659, -0.897, -2.781], [-6.212, 1.793, -2.781], [-1.553, 4.483, -2.781], [-3.106, 1.793, -2.781], [-6.212, 0.0, -2.193], [-3.106, 0.0, -2.193], [-4.659, 2.69, -2.193], [0.0, 0.0, -2.193], [-1.553, 2.69, -2.193], [-6.212, 0.0, -0.294], [-3.106, 0.0, -0.294], [-4.659, 2.69, -0.294], [0.0, 0.0, -0.294], [-1.553, 2.69, -0.294], [0.0, 1.793, 0.294], [-4.659, -0.897, 0.294], [-6.212, 1.793, 0.294], [-1.553, 4.483, 0.294], [-3.106, 1.793, 0.294], [0.0, 1.793, 2.193], [-4.659, -0.897, 2.193], [-6.212, 1.793, 2.193], [-1.553, 4.483, 2.193], [-3.106, 1.793, 2.193], [-6.212, 0.0, 2.781], [-3.106, 0.0, 2.781], [-4.659, 2.69, 2.781], [0.0, 0.0, 2.781], [-1.553, 2.69, 2.781], [-6.21, -0.001, 4.691], [-3.104, 0.001, 4.696], [-4.655, 2.688, 4.703], [-0.003, 0.001, 4.695], [-1.555, 2.691, 4.696], [0.0, 1.797, 5.253], [-4.657, -0.893, 5.253], [-6.216, 1.792, 5.251], [-1.554, 4.482, 5.26], [-3.1, 1.79, 5.265], [-7.757, -0.885, 7.17], [-6.223, 1.793, 7.17], [-4.652, -0.892, 7.177], [-1.557, 4.48, 7.187], [-3.096, 1.786, 7.205], [-4.669, 2.689, 7.696], [-0.008, 0.016, 7.719], [-6.205, 0.003, 7.727], [-1.535, 2.692, 7.742], [-3.103, -0.013, 7.742], [-4.677, 2.675, 9.61], [-0.024, 0.042, 9.631], [-6.179, 0.014, 9.663], [-1.529, 2.686, 9.693], [-3.108, -0.026, 9.722], [-3.108, 1.792, 10.155], [-6.242, 1.83, 10.198], [-1.528, 4.48, 10.286], [-4.673, -0.943, 10.259], [-7.721, -0.88, 10.296], [-7.602, 1.204, 12.647], [-3.682, 2.768, 12.698], [-6.382, -1.484, 13.604], [-2.401, -0.03, 13.66], [-4.817, 0.293, 15.502], [-7.498, 1.624, 15.552], [-0.909, 1.65, 15.582], [-3.576, 2.97, 15.59], [-6.311, -1.387, 17.555], [-2.447, -0.048, 17.553], [-7.483, 1.308, 18.456], [-3.602, 2.646, 18.471], [-4.675, -0.066, 19.845], [-0.79, 1.281, 19.841], [-5.84, 2.636, 20.744], [-1.952, 3.982, 20.743], [-7.364, 0.96, 22.736], [-3.481, 2.306, 22.734], [-4.672, -0.35, 22.738], [-0.79, 0.995, 22.735], [-5.837, 2.642, 24.718], [-1.955, 3.988, 24.72], [-4.672, -0.057, 25.63], [-0.79, 1.289, 25.628], [-7.48, 1.312, 26.999], [-3.595, 2.655, 27.0], [-6.316, -1.382, 27.912], [-2.436, -0.039, 27.914], [-4.809, 0.282, 29.927], [-0.889, 1.652, 29.916], [-7.466, 1.628, 29.888], [-3.598, 2.948, 29.885]]}, "structure_relaxed_in_r2scan": {"lattice_angstrom": [[0.0, 5.38, 0.0], [-7.765, -2.69, 0.0], [-0.934, 2.279, 47.552]], "species": ["Zr", "Zr", "Bi", "Bi", "Bi", "Bi", "Zr", "Zr", "Zr", "N", "N", "N", "N", "N", "Al", "Al", "Al", "Al", "Al", "N", "N", "N", "N", "N", "Al", "Al", "Al", "Al", "Al", "N", "N", "N", "N", "N", "Al", "Al", "Al", "Al", "Al", "N", "N", "N", "N", "N", "Al", "Al", "Al", "Al", "Al", "N", "N", "N", "N", "N", "Al", "Al", "Al", "Al", "Al", "N", "N", "N", "N", "N", "Al", "Al", "Al", "Al", "Al", "N", "N", "N", "N", "N", "Al", "Al", "Al", "Al", "Al", "N", "N", "N", "N", "N", "Al", "Al", "Al", "Al", "Al", "N", "N", "N", "N", "N", "Al", "Al", "Al", "Al", "Al", "Bi", "Bi", "Zr", "Zr", "Bi", "Zr", "Bi", "Zr", "Zr", "Zr", "Bi", "Bi", "Bi", "Bi", "Zr", "Zr", "Bi", "Bi", "Zr", "Zr", "Zr", "Zr", "Bi", "Bi", "Bi", "Bi", "Zr", "Zr", "Bi", "Bi", "Zr", "Zr"], "cartesian_positions_angstrom": [[-1.505, 3.126, -15.613], [-5.327, 1.75, -15.542], [-6.535, -1.017, -14.855], [-2.636, 0.488, -14.723], [-3.626, 3.266, -13.33], [-7.669, 1.296, -13.162], [-4.616, 0.789, -12.09], [-1.523, 1.322, -12.004], [-6.298, -1.796, -11.953], [-3.093, 0.078, -10.361], [-6.117, -0.066, -10.268], [-4.749, 2.627, -10.278], [-7.764, -2.59, -10.247], [-1.557, 2.651, -10.22], [-1.553, 4.489, -9.767], [-4.578, -0.947, -9.656], [-6.269, 1.74, -9.649], [-3.153, 1.831, -9.625], [-7.734, -0.839, -9.579], [-1.558, 4.493, -7.82], [-4.633, -0.911, -7.762], [-6.229, 1.777, -7.754], [-3.119, 1.797, -7.744], [-7.752, -0.879, -7.712], [-0.014, -0.003, -7.182], [-1.559, 2.711, -7.18], [-3.09, -0.002, -7.174], [-4.673, 2.681, -7.163], [-6.189, -0.006, -7.153], [-6.201, -0.002, -5.262], [-3.102, -0.0, -5.275], [-4.665, 2.689, -5.269], [-0.004, -0.003, -5.278], [-1.556, 2.697, -5.276], [-0.001, 1.793, -4.687], [-4.653, -0.898, -4.676], [-6.216, 1.793, -4.678], [-1.552, 4.484, -4.676], [-3.106, 1.794, -4.683], [0.0, 1.793, -2.781], [-4.659, -0.897, -2.781], [-6.212, 1.793, -2.781], [-1.553, 4.483, -2.781], [-3.106, 1.793, -2.781], [-6.212, 0.0, -2.193], [-3.106, 0.0, -2.193], [-4.659, 2.69, -2.193], [0.0, 0.0, -2.193], [-1.553, 2.69, -2.193], [-6.212, 0.0, -0.294], [-3.106, 0.0, -0.294], [-4.659, 2.69, -0.294], [0.0, 0.0, -0.294], [-1.553, 2.69, -0.294], [0.0, 1.793, 0.294], [-4.659, -0.897, 0.294], [-6.212, 1.793, 0.294], [-1.553, 4.483, 0.294], [-3.106, 1.793, 0.294], [0.0, 1.793, 2.193], [-4.659, -0.897, 2.193], [-6.212, 1.793, 2.193], [-1.553, 4.483, 2.193], [-3.106, 1.793, 2.193], [-6.212, 0.0, 2.781], [-3.106, 0.0, 2.781], [-4.659, 2.69, 2.781], [0.0, 0.0, 2.781], [-1.553, 2.69, 2.781], [-6.212, -0.002, 4.674], [-3.108, 0.002, 4.68], [-4.657, 2.686, 4.686], [-0.007, -0.002, 4.679], [-1.558, 2.689, 4.679], [-0.003, 1.796, 5.264], [-4.659, -0.896, 5.27], [-6.218, 1.791, 5.266], [-1.562, 4.48, 5.276], [-3.103, 1.789, 5.285], [-7.767, -0.889, 7.153], [-6.225, 1.791, 7.159], [-4.661, -0.895, 7.168], [-1.568, 4.477, 7.178], [-3.099, 1.78, 7.198], [-4.671, 2.686, 7.734], [-0.017, 0.013, 7.743], [-6.218, -0.002, 7.759], [-1.536, 2.688, 7.787], [-3.115, -0.018, 7.793], [-4.679, 2.67, 9.623], [-0.038, 0.027, 9.618], [-6.207, 0.012, 9.656], [-1.525, 2.682, 9.699], [-3.133, -0.026, 9.738], [-3.103, 1.8, 10.201], [-6.257, 1.823, 10.2], [-1.538, 4.476, 10.322], [-4.716, -0.945, 10.319], [-7.727, -0.914, 10.388], [-7.507, 1.315, 12.663], [-3.601, 2.859, 12.724], [-6.38, -1.342, 13.499], [-2.31, 0.11, 13.524], [-4.704, 0.259, 15.466], [-7.384, 1.584, 15.548], [-0.824, 1.618, 15.591], [-3.501, 2.924, 15.584], [-6.235, -1.381, 17.553], [-2.388, -0.048, 17.555], [-7.409, 1.316, 18.424], [-3.537, 2.652, 18.45], [-4.622, -0.041, 19.845], [-0.734, 1.303, 19.838], [-5.78, 2.662, 20.717], [-1.889, 4.001, 20.713], [-7.327, 1.025, 22.728], [-3.445, 2.373, 22.73], [-4.646, -0.271, 22.728], [-0.769, 1.073, 22.726], [-5.778, 2.648, 24.745], [-1.896, 3.998, 24.743], [-4.623, -0.047, 25.622], [-0.746, 1.302, 25.622], [-7.421, 1.301, 27.013], [-3.53, 2.647, 27.04], [-6.261, -1.396, 27.908], [-2.381, -0.051, 27.906], [-4.723, 0.243, 29.92], [-0.825, 1.598, 29.944], [-7.369, 1.577, 29.885], [-3.52, 2.897, 29.918]]}}], "notes_on_the_results": {"notes": ["the search could add or remove atoms at the chemical potentials given, as if from a reservoir, and the interface energy includes what that gained; had the two crystals been their only source, with pure elements left over, the same cells would give 1.95 J/m², or less if those elements reacted in turn"]}, "run_times": ["structure search with the learned potential PET-MAD, 2 runs (131 to 182 atoms): 657 to 943 s each on 16 vCPUs (AMD EPYC).", "r²SCAN relaxation in our DFT code, 2 runs (131 to 182 atoms): 282 to 348 s each on 16 vCPUs (AMD EPYC).", "r²SCAN single point in our DFT code (182 atoms): 650 s on 16 vCPUs (AMD EPYC).", "r²SCAN single point in our DFT code (131 atoms): 145 s on 16 vCPUs (AMD EPYC)."]}